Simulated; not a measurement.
{"formula": "HfZrMnRh", "space_group": "P4mm", "property": "electric field gradients and quadrupole couplings", "method": {"name": "r²SCAN", "program": "dft", "known_error": "In our tests on 74 crystals, 83 quadrupole couplings of various elements lay typically 10% from the measured ones, and within 25% four times in five, though small ones can be far off."}, "notes": ["The gradients are for atoms at rest. Vzz is the tensor's principal value of largest size. A coupling is the size of eQVzz/h, for the isotope's tabulated quadrupole moment Q (Stone, IAEA, INDC(NDS)-0833, 2021).", "Spin–orbit coupling is left out, which can move the gradients at and beside Hf. In our tests it moved some heavy elements' by next to nothing, and Bi's in Bi₂Se₃ by over half."], "caution": "Some of these results are doubtful; see the notes after them.", "values": {"sites": {"Hf": {"Vzz_1e21_V_per_m2": 0.25, "asymmetry": 0.0, "isotope": "177Hf", "quadrupole_coupling_size_MHz": 20.5, "highest_NQR_line_MHz": 4.39}, "Zr": {"Vzz_1e21_V_per_m2": -0.44, "asymmetry": 0.0, "isotope": "91Zr", "quadrupole_coupling_size_MHz": 1.87, "highest_NQR_line_MHz": 0.56}, "Mn": {"Vzz_1e21_V_per_m2": 2.21, "asymmetry": 0.0, "Vzz_axis": "along c", "isotope": "55Mn", "quadrupole_coupling_size_MHz": 17.6, "highest_NQR_line_MHz": 5.29}, "Rh": {"Vzz_1e21_V_per_m2": -5.74, "asymmetry": 0.0}}}, "structure": {"cell": {"a": 3.206, "c": 6.424}, "sites": [["Hf", "1a", 0, 0, 0], ["Zr", "1a", 0, 0, 0.477], ["Mn", "1b", 0.5, 0.5, 0.2372], ["Rh", "1b", 0.5, 0.5, 0.7426]], "relaxed_in": "r²SCAN", "starting_structure": "a calculated one from the Alexandria database"}, "ground_state": {"method": "r²SCAN", "program": "dft", "energy_above_hull_meV_per_atom": 50, "magnetic_order": "none"}, "notes_on_the_results": {"notes": ["By Löwdin's projections, Mn's d orbitals hold 6.01 electrons, and dxy + dx²−y² − (dxz + dyz)/2 − dz² is −0.05, with z along the axis of Vzz. These counts move charge from anions to cations, so they compare only between sites with like neighbours, and to about 0.03 electron. A positive imbalance makes Vzz more positive, but uneven p orbitals, which aren't counted, often outweigh it.", "At Hf, Zr and Rh, a coarser mesh of k-points may change the gradient by up to a quarter, or by 0.04 × 10²¹ V/m² where it is small."]}, "run_times": {"this_property": ["r²SCAN single point with electric field gradients (4 atoms, 15,000 k-points): 29 s on 16 vCPUs (AMD EPYC).", "r²SCAN single point with electric field gradients (4 atoms, 5,832 k-points): 50 s on 4 vCPUs (AMD EPYC).", "r²SCAN single point (4 atoms, 3,150 k-points): 43 s on 4 vCPUs (AMD EPYC).", "Together these used 14 vCPU-minutes."]}}